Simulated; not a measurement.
{"formula": "NdZnAsO", "space_group": "P4/nmm", "property": "phonon spectrum", "method": {"name": "harmonic phonons by finite displacements in r²SCAN", "program": "Our DFT code for the forces and phonopy 4.13 for the interpolation, with our own scripts for the force constants and sums", "known_error": "In our tests of r²SCAN on insulators without moments, the highest optical frequency at Γ, without any longitudinal shift, was typically 1.3% from the measured one (91 crystals) and the entropy at 298 K 1.2% (62), with nine in ten within about 6 and 4%, but one soft polar mode was 30% too low."}, "notes": ["The force constants are from frozen waves at 7 distinct wavevectors, on a superlattice that is at least 11 Å across.", "The LO–TO splitting is from Born charges and ε∞ found by perturbation theory in our DFT code with r²SCAN.", "The optical frequencies at Γ are without the shift of the longitudinal modes.", "The sums over the modes are given whether or not the crystal survives to each temperature, and leave out anharmonicity and thermal expansion.", "The sums also lack the part of the 4f electrons that are held in the core.", "An instability between the calculated wavevectors could be missed, as could a weak one to a uniform strain.", "The Debye temperature is that of a Debye spectrum with the same mean frequency, and can lie far from the usual one, which rests on the sound waves.", "The dispersion's lines are in the reciprocal axes of the conventional cell, and run from Γ up to the wave that doubles the primitive cell. A point with * is interpolated, which is least sure for the lowest branches, and can make a real mode imaginary. At ζ = 0 the longitudinal modes have their shift for that direction.", "Our tests of these vibrations against measurement had no crystal with a partly filled 4f shell in the core.", "The remaining notes are on the crystal's structure and ground state.", "Nd is calculated as trivalent, with its 4f electrons held in the core, so their moment and levels are left out. Its PAW file is pslibrary's, regenerated with an added f projector that was set by agreement with VASP.", "The gap in r²SCAN is typically 20 to 30% too narrow, by our tests."], "structure": {"origin_choice": 2, "cell": {"a": 4.038, "c": 9.046}, "sites": [["Nd", "2c", 0.25, 0.25, 0.3693], ["Zn", "2a", 0.75, 0.25, 0], ["As", "2c", 0.25, 0.25, 0.8274], ["O", "2b", 0.75, 0.25, 0.5]], "relaxed_in": "r²SCAN", "starting_structure": "a calculated one from the Materials Project"}, "values": {"has_imaginary_modes": false, "highest_frequency_cm-1": 554, "optical_frequencies_at_gamma_cm-1": [56, 56, 88, 93, 93, 124, 124, 124, 148, 148, 181, 181, 181, 197, 221, 347, 347, 347, 447, 482, 482], "highest_longitudinal_frequency_at_gamma_cm-1": 542, "frequencies_at_zone_boundary_cm-1": {"Z": [31, 31, 42, 42, 67, 72, 99, 99, 121, 121, 124, 148, 148, 181, 181, 189, 193, 241, 345, 348, 348, 482, 482, 542], "M": [71, 71, 103, 103, 111, 111, 117, 117, 130, 130, 178, 178, 178, 178, 202, 202, 213, 213, 323, 323, 323, 323, 554, 554], "X": [72, 72, 74, 74, 94, 94, 103, 103, 130, 130, 166, 166, 175, 175, 192, 192, 210, 210, 363, 363, 421, 421, 485, 485], "A": [72, 72, 103, 103, 113, 113, 118, 118, 127, 127, 178, 178, 179, 179, 200, 200, 215, 215, 323, 323, 323, 323, 551, 551], "R": [74, 74, 77, 77, 84, 84, 102, 102, 129, 129, 166, 166, 181, 181, 190, 190, 209, 209, 359, 359, 421, 421, 489, 489]}, "dispersion_cm-1": {"(ζ, 0, 0)": {"ζ = 0": [0, 0, 0, 56, 60, 88, 93, 93, 124, 124, 124, 148, 181, 181, 181, 183, 197, 221, 347, 347, 422, 447, 482, 482], "ζ = 1/8*": [23, 25, 47, 61, 66, 84, 95, 107, 122, 122, 135, 150, 181, 181, 182, 187, 194, 218, 346, 353, 431, 431, 478, 488], "ζ = 1/4*": [45, 50, 74, 75, 78, 85, 95, 117, 122, 125, 154, 156, 178, 179, 183, 189, 197, 213, 346, 369, 403, 451, 466, 494], "ζ = 3/8*": [60, 72, 75, 76, 88, 90, 99, 110, 127, 130, 159, 171, 173, 174, 189, 190, 206, 210, 351, 380, 394, 446, 470, 493], "ζ = 1/2": [72, 72, 74, 74, 94, 94, 103, 103, 130, 130, 166, 166, 175, 175, 192, 192, 210, 210, 363, 363, 421, 421, 485, 485]}, "(ζ, ζ, 0)": {"ζ = 0": [0, 0, 0, 56, 60, 88, 93, 93, 124, 124, 124, 148, 181, 181, 181, 183, 197, 221, 347, 347, 422, 447, 482, 482], "ζ = 1/8*": [32, 41, 59, 63, 77, 80, 105, 109, 119, 128, 137, 154, 180, 181, 182, 189, 192, 216, 337, 351, 420, 450, 465, 499], "ζ = 1/4*": [65, 70, 72, 78, 95, 107, 111, 115, 121, 134, 165, 166, 178, 178, 179, 188, 202, 212, 326, 346, 383, 416, 502, 524], "ζ = 3/8*": [69, 73, 92, 100, 106, 109, 110, 123, 126, 130, 175, 177, 178, 178, 192, 196, 210, 213, 319, 334, 345, 354, 540, 545], "ζ = 1/2": [71, 71, 103, 103, 111, 111, 117, 117, 130, 130, 178, 178, 178, 178, 202, 202, 213, 213, 323, 323, 323, 323, 554, 554]}, "(0, 0, ζ)": {"ζ = 0": [0, 0, 0, 56, 56, 93, 93, 105, 124, 124, 124, 148, 148, 181, 181, 181, 197, 241, 347, 347, 347, 482, 482, 542], "ζ = 1/8*": [10, 10, 18, 54, 54, 94, 94, 102, 123, 123, 124, 148, 148, 181, 181, 182, 196, 241, 346, 347, 347, 482, 482, 542], "ζ = 1/4*": [19, 19, 36, 50, 50, 95, 96, 96, 122, 122, 124, 148, 148, 181, 181, 185, 195, 241, 346, 347, 347, 482, 482, 542], "ζ = 3/8*": [27, 27, 45, 45, 53, 84, 99, 99, 121, 121, 124, 149, 149, 181, 181, 187, 194, 241, 346, 348, 348, 482, 482, 542], "ζ = 1/2": [31, 31, 42, 42, 67, 72, 99, 99, 121, 121, 124, 148, 148, 181, 181, 189, 193, 241, 345, 348, 348, 482, 482, 542]}}, "density_of_states": {"bin_width_cm-1": 40, "percent_of_modes": [1, 13, 19, 11, 24, 7, 0, 0, 9, 4, 2, 3, 4, 3]}, "mean_frequency_cm-1": 205, "mean_frequency_by_element_cm-1": {"Nd": 132, "Zn": 131, "As": 150, "O": 406}, "debye_temperature_of_the_mean_frequency_K": 393, "widest_gap_cm-1": 78, "branch_groups": [{"branches": 18, "range_cm-1": [0, 241], "kinetic_energy_percent": {"Zn": 33, "As": 33, "Nd": 32}}, {"branches": 6, "range_cm-1": [319, 554], "kinetic_energy_percent": {"O": 97}}], "zero_point_energy_meV_per_atom": 38.1, "vibrational_free_energy_meV_per_atom": {"50 K": 38, "100 K": 34, "200 K": 16, "298 K": -12, "600 K": -140, "1000 K": -367}, "vibrational_entropy_J_per_K_mol_atoms": {"50 K": 3.5, "100 K": 11.0, "200 K": 23.1, "298 K": 31.7, "600 K": 48.1, "1000 K": 60.6}, "isochoric_heat_capacity_J_per_K_mol_atoms": {"50 K": 7.1, "100 K": 14.3, "200 K": 20.3, "298 K": 22.5, "600 K": 24.3, "1000 K": 24.7}, "isochoric_specific_heat_at_298_K_J_per_g_K": 0.299, "mean_on_site_force_constant_N_per_m": {"Nd": 186, "Zn": 76, "As": 112, "O": 164}, "rms_displacement_along_one_axis_at_298_K_Å": {"Nd": 0.077, "Zn": 0.107, "As": 0.091, "O": 0.082}, "rms_displacement_along_one_axis_at_0_K_Å": {"Nd": 0.033, "Zn": 0.048, "As": 0.042, "O": 0.054}, "rms_displacement_by_axis_at_298_K_Å": {"Nd": {"c": 0.082, "perpendicular to c": 0.074}, "Zn": {"c": 0.116, "perpendicular to c": 0.102}, "As": {"c": 0.09, "perpendicular to c": 0.092}, "O": {"c": 0.093, "perpendicular to c": 0.076}}}, "ground_state": {"method": "r²SCAN", "program": "our DFT code", "energy_above_hull_meV_per_atom": 0, "magnetic_order_without_4f_moments": "none"}, "notes_on_the_results": {"notes": ["The zone's boundary is listed only where a wave doubles the cell. The softest mode there has 85% of its kinetic energy on Nd, and moves the atoms mostly perpendicular to c."]}, "run_times": {"this_property": ["Our DFT code, r²SCAN single point, 9 runs (8 atoms, 144 k-points): 14 to 36 s each on 4 vCPUs, summing to 4.0 min.", "Our DFT code, r²SCAN single point, 22 runs: from 17 s (16 atoms, 72 k-points) to 61 s (32 atoms, 36 k-points) on 16 vCPUs (AMD EPYC), summing to 10 min.", "Our DFT code, r²SCAN DFPT permittivity and Born charges with their ground state (8 atoms, 144 k-points, 768-point k-mesh for the field's response in a reduced basis, 1,400-point k-mesh for the sum of the electric susceptibility): 2.0 min on 16 vCPUs (AMD EPYC).", "phonopy, phonon spectrum and thermal properties from given force constants (8 atoms): 3 s on 4 vCPUs (Intel Xeon).", "phonopy, phonon density of states from given force constants (8 atoms): 2 s on 4 vCPUs (Intel Xeon).", "phonopy, phonon dispersion from given force constants (8 atoms): 2 s on 4 vCPUs (Intel Xeon).", "Together these used 3.5 vCPU-hours."]}}